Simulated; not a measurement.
{"formula": "Ga2(TeO3)3·3H2O", "space_group": "R3c", "property": "band gap", "method": {"name": "HSE06, without phonons or spin–orbit coupling, but for the values that name the coupling", "program": "dft", "known_error": "In our tests on crystals other than halides to which it gave 4 to 6 eV, HSE06 missed 14 measured band gaps by 0.4 eV on average, nearly always too narrow, and 28 edges of absorption by as much, either way."}, "notes": ["The change that spin–orbit coupling makes to the gap is from HSE06 made self-consistent with it.", "Coordinates of k are in the reciprocal axes of the conventional cell."], "values": {"band_gap_eV": 5.3, "gap_type": "direct", "valence_top_at": "Γ", "conduction_bottom_at": "Γ", "least_direct_gap_eV": 5.3, "band_gap_with_spin_orbit_eV": 5.26, "least_direct_gap_with_spin_orbit_eV": 5.26}, "structure": {"cell": {"a": 9.426, "c": 19.971}, "sites": [["Ga", "6a", 0, 0, 0], ["Ga", "6a", 0, 0, 0.2449], ["H", "18b", 0.038, 0.4534, 0.1151], ["H", "18b", 0.1034, 0.1854, 0.393], ["Te", "18b", 0.1488, 0.3882, 0.2865], ["O", "18b", 0.0433, 0.1819, 0.4337], ["O", "18b", 0.0364, 0.1915, 0.7992], ["O", "18b", 0.177, 0.4785, 0.7165], ["O", "18b", 0.1775, 0.4839, 0.8551]], "relaxed_in": "r²SCAN", "starting_structure": "a measured one from the Crystallography Open Database"}, "ground_state": {"method": "r²SCAN", "program": "dft", "energy_above_hull_meV_per_atom": 15, "band_gap_eV": 4.4, "band_gap_with_spin_orbit_eV": 4.36, "magnetic_order": "none"}, "notes_on_the_results": {"notes": ["The conduction bands are as low at a point near k = (0, 0, 0.4), to within 0.01 eV."]}, "run_times": {"this_property": ["HSE06 single point with band energies, 2 runs (46 atoms): 45 s (9 k-points, bands at 2 k-points) and 87 s (16 k-points, bands at 4 k-points) on 16 vCPUs (AMD EPYC).", "HSE06+SOC single point with band energies (46 atoms, 9 k-points, bands at 2 k-points): 4.2 min on 32 vCPUs (AMD EPYC).", "Together these used 2.8 vCPU-hours."]}}